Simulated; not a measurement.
{"formula": "ZnGeAs2", "space_group": "I-42d", "property": "relaxed structure and ground state", "method": {"name": "r²SCANh", "program": "dft", "in_general": "The crystal is relaxed with density functional theory in a plane-wave PAW code, using r²SCANh, a hybrid of r²SCAN with a tenth of exact exchange, with spin. DFT starts from a learned potential's guess (PET-MAD or PET-OMat) where that lies near the starting structure, and from the starting structure too where the guess goes far. A few collinear magnetic orders are tried wherever a moment survives, and the relaxation keeps the starting symmetry unless such an order lowers it. All this is at 0 K, for perfectly ordered crystals, without zero-point energy, spin–orbit coupling, a Hubbard U or long-range dispersion forces. Here r²SCAN relaxes each crystal first and searches its magnetic orders. r²SCANh then relaxes it again on a coarser k-mesh, and its energy is corrected to the usual mesh by the change that r²SCAN shows between the two. That leaves an error of about 2 meV per atom in an insulator, and up to 20 in a metal. Where both functionals give a crystal no moments and a gap of over 0.15 eV, and r²SCAN shows that the coarser mesh displaces its structure, that is corrected in the same way."}, "values": {"volume_Å3_per_atom": 22.41, "density_g_per_cm3": 5.33, "formation_energy_eV_per_atom": -0.245, "band_gap_eV": 1.13, "least_direct_gap_eV": 1.13, "magnetic_order": "none"}, "structure": {"cell": {"a": 5.664, "c": 11.174}, "sites": [["Zn", "4a", 0, 0, 0], ["Ge", "4b", 0, 0, 0.5], ["As", "8d", 0.2523, 0.25, 0.125]], "relaxed_in": "r²SCANh", "starting_structure": "a measured one from the Crystallography Open Database", "before_relaxation": {"space_group": "I-42d", "cell": {"a": 5.67, "c": 11.15}, "sites": [["Zn", "4a", 0, 0, 0], ["Ge", "4b", 0, 0, 0.5], ["As", "8d", 0.264, 0.25, 0.125]]}}, "measured": ["Measured at an unlisted temperature: a = 5.670 Å and c = 11.150 Å (Pfister, Acta Crystallographica 11, 221, 1958; COD 2310650). The relaxed volume is the same. In the measured cell, the relaxed fractional coordinates put every atom within 0.07 Å of its measured place."], "notes_on_the_results": {"notes": ["Relaxed ZnGeAs₂: space group I-42d, 8 atoms in the primitive cell, 22.41 Å³ per atom, 5.33 g/cm³", "Neighbours: Zn has 4 As at 2.45 Å [ZnAs₄ tetrahedron]. Ge has 4 As at 2.43 Å [GeAs₄ tetrahedron]. As has 2 Ge at 2.43 Å and 2 Zn at 2.45 Å. The shortest Zn–Zn distance is 3.98 Å, Zn–Ge 3.98 Å and Ge–Ge 3.98 Å.", "Formation energy: −0.245 eV per atom, from hcp Zn (space group P6_3/mmc), Ge (space group Fd-3m) and grey As (space group R-3m).", "Magnetism: no moments.", "r²SCAN had relaxed the crystal to 22.53 Å³ per atom.", "Band gap (r²SCANh): 1.13 eV, direct, at Γ. On this structure r²SCAN's gap is 0.65 eV, and direct."]}, "run_times": {"this_calculation": ["r²SCAN single point, 5 runs (8 atoms): from 16 s (75 k-points) to 38 s (75 k-points, spin-polarised) on 4 vCPUs (Intel Xeon), summing to 2.1 min.", "r²SCAN relaxation (8 atoms, 5×5×5 k-mesh, 3 steps): 27 s on 4 vCPUs (Intel Xeon).", "r²SCANh relaxation (8 atoms, 75 k-points, 3 steps): 91 s on 16 vCPUs (Intel Xeon).", "r²SCAN single point with band energies, 2 runs (8 atoms, 147 k-points): 12 s (bands at 13 k-points) and 41 s (bands at 70 k-points) on 4 vCPUs (Intel Xeon).", "r²SCANh single point (8 atoms, 75 k-points): 14 s on 16 vCPUs (AMD EPYC).", "r²SCANh single point with band energies (8 atoms, 75 k-points, bands at 2 k-points): 36 s on 16 vCPUs (Intel Xeon).", "Together these used 51 vCPU-minutes."]}}